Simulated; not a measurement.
{"series": "The hop of an interstitial Ni in crystals with a gap, at the charge +1", "what_changes": "the host", "about": "These values are gathered from the members' own records, and the series may have further members that aren't given here. A pair of members is compared in the methods that have both. The methods disagree on it if two put it in opposite orders, each by more than any stated margin, and it's otherwise too close to tell if one is within that margin. Signs are counted likewise. A percentage is null where the mean size is within the margin. Agreement between methods doesn't show that they're right.", "quantities": [{"quantity": "the migration volume, in Å³", "methods_and_checks": ["Plane-wave PAW DFT, from supercells' stresses, with each method on its own lattice. This kind missed its check against measurements. The main methods missed five measured migration volumes, all small, by 93% of their mean size on average. Only one was in a host with a gap, germanium, where r²SCAN has the right sign but over twice the size. No saddle's anisotropy was checked. A migration volume can depend on the supercell's size, mostly in oxides and Ge. In r²SCAN a larger supercell changed 13 of 77 migration volumes by over 10% and 0.5 Å³, with a median of 19% among those. Ten of them were among the 32 in oxides, and two among the five in Ge."], "members": [{"member": "cuprite Cu2O"}, {"member": "orthorhombic Si2N2O"}, {"member": "quartz-type GeO2"}, {"member": "rhombohedral LaAlO3", "note": "This volume probably depends on the supercell."}, {"member": "zinc-blende GaAs", "r²SCAN": -2.1, "HSE06": -1.1, "DD-r²SCAN": -1.2}, {"member": "β-Ga2O3"}]}]}